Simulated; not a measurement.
{"formula": "SiC", "crystal": "3C-SiC", "space_group": "F-43m", "property": "how much a point defect lowers the lattice thermal conductivity", "of": {"defect": "Fe between the atoms", "charge": 0, "unpaired_electrons": 2, "masses_amu": {"Fe": 55.8}, "1e20_per_cm3_as_percent_of_the_atoms": 0.1}, "series": ["Defects between the atoms in 3C-SiC, at a charge of 0, as scatterers of heat", "Fe between the atoms in 3C-SiC, at each charge, as a scatterer of heat", "Fe between the atoms in different crystals, at a charge of 0, as a scatterer of heat"], "method": {"programs": "VASP 6.6.1 for the forces, phono3py 4.13 for three-phonon scattering and the Boltzmann equation, FourPhonon 1.3 for four-phonon scattering, and our own scripts for the sum over the three lowest branches, isotope scattering (by Tamura's formula), relaxations, force constants and T-matrix", "steps": ["The defect's spin and starting structure were taken from a separate search of ours in VASP, among several structures.", "It was relaxed in r²SCAN in supercells of 64 and 216 sites, and from r²SCAN's structure in HSE06 and in PBEsol in 64, each at that method's own lattice constants, with its spin held. Since one k-point can distort a defect in the small supercell, r²SCAN relaxed it there with 4 symmetric ones, and the force that one alone then leaves was taken out of the other two methods' relaxations. Its distances and stretching constants are given for the large supercell in r²SCAN, and for the small one in the other two. ", "In each of those, force constants were calculated for the guest and its first neighbours, and for any far-moved or spin-bearing atoms and their neighbours, by moves of ±0.02 Å, with symmetry used for equivalent atoms. HSE06 and PBEsol take the change from the small supercell to the large one from r²SCAN. Further out, to about 8 Å, the change in the force constants comes from the defect's strain and the pure crystal's third-order constants.", "Each phonon's rate of scattering is the T-matrix's, which holds to all orders for one defect in an endless crystal (after Mingo and others, 2010). It's averaged over the defect's orientations, multiplied by the concentration, and added to the phonon's other rates. A rate that is given for a frequency is a weighted mean over the phonons within about 12% of it, each scaled to it as the fourth power (or within about 20% and as the square, for the pure crystal's). So near a sharp resonance it can be far from the rate at that very frequency. Mass and bonds interfere, so their separate parts don't add up to the whole. A resonance here is a frequency at which one scattering channel's phase shift rises through an odd multiple of π/2, where that channel scatters as strongly as it can. It may be sharp or very broad, and is counted only if the shift goes on by at least 0.1π before it falls back. The shifts are found with the crystal's spectrum smoothed over about 0.2% of its highest frequency, so a resonance that needs a sharper feature of that spectrum, such as a flat band's edge, isn't counted. In 200 tests on coarser grids of frequencies and wavevectors, 96% gave the same result within 3%. In the others the lowest resonance moved by up to 60%, or was found on only one grid.", "The pure crystal was relaxed in each method, at 0 K and with no thermal expansion. HSE06's was relaxed in r²SCAN with the hybrid's change in the forces and stress added, as found in a supercell of 64 atoms.", "Its harmonic force constants come from moving each atom by ±0.02 Å, in r²SCAN in a supercell of 216 atoms. HSE06's and PBEsol's are those, plus the method's own difference from r²SCAN in 64 atoms. Each supercell has one k-point, away from Γ, and a cutoff of 420 eV. The dipoles' long-range part has VASP's Born charges in PBEsol, and the electronic permittivity in r²SCAN from our DFT code. It's multiplied by 1.02 in HSE06 and 0.92 in PBEsol, as fitted to their distant force constants.", "Its third- and fourth-order constants were fitted to the forces in small, randomly shaken supercells, in r²SCAN and in PBEsol. HSE06 has no fit of its own. It takes r²SCAN's, with the third order multiplied by 1.02, the ratio of the two methods' cubic forces in one shaken supercell.", "The conductivity is the lattice's alone, with three-phonon, four-phonon and natural isotope scattering, and is a mean over directions unless one is named. Relaxation times were summed over a mesh of 29,791 wavevectors, except in the three lowest branches, which our own script summed over 6,000 distinct ones that crowd towards Γ. There the three- and four-phonon rates are interpolated, with the three-phonon ones near Γ calculated on meshes two and four times as fine. For longer waves than were calculated, both are taken to fall as the square of the frequency. What the full solution of the Boltzmann equation adds to the relaxation times' result was taken from a mesh of 9,261 wavevectors, and the tunnelling between branches was added."], "known_error": "This method missed our pass mark against measurements at 300 K. For 11 impurities that give few free carriers, r²SCAN's added thermal resistivity is typically off by a factor of 1.6, either way, where the mark was 1.5. The worst three are off by 2.5 to 3, and the conductivity itself typically by 22%. Of 21 pairs of their samples that differ clearly, 15 are in the right order. A twelfth impurity gave no result. No interstitial is in that check. The change in the force constants is cut off beyond the nearest atoms, in every method alike. Against r²SCAN's own forces for a frozen sound wave, on ten dopants, that put the bonds' part of the scattering off by about 10% in the middle of the acoustic band, and by a typical factor of 1.5 (2.7 at worst) at the lowest frequencies tested, either way. Against published calculations of 12 defects, r²SCAN's added resistivity is within 40% for nine. For three shallow dopants it's about two to four times smaller than theirs, which we haven't explained."}, "results": {"r²SCAN": {"mean_conductivity_at_300_K_W_per_m_K": {"pure": 477, "1e17 per cm³": 474, "1e18 per cm³": 449, "1e19 per cm³": 344, "1e20 per cm³": 171, "1e21 per cm³": 55.6}, "defects_per_cm3_that_lower_it_by": {"a tenth": 2e+18, "half": 4e+19}, "with_1e20_defects_per_cm3": {"fall_at_300_K_percent": 64, "added_thermal_resistivity_at_300_K_m_K_per_kW": 3.8, "conductivity_at_300_K_with_part_of_the_scattering_W_per_m_K": {"the change of the bonds alone, as if the guest had no mass": 225}, "other_conductivities_W_per_m_K": {"at 200 K": {"pure": 921, "with_defects": 239}, "at 400 K": {"pure": 317, "with_defects": 137}, "at 600 K": {"pure": 190, "with_defects": 100}, "with boundaries that limit free paths to 20 nm, at 300 K": {"pure": 37.9, "with_defects": 27.2}, "with boundaries that limit free paths to 100 nm, at 300 K": {"pure": 115, "with_defects": 54.0}, "with boundaries that limit free paths to 1000 nm, at 300 K": {"pure": 282, "with_defects": 84.6}}, "below_which_half_of_the_heat_is_carried_by_relaxation_times_at_300_K": {"frequency_THz": {"pure": 5.7}, "free_path_nm": {"pure": 470}}, "mean_scattering_rates_of_phonons_at_300_K_per_ns": {"2 THz": {"by_the_defects": 0.68, "by_their_bonds_alone": 0.24, "in_the_pure_crystal": 1.9}, "3 THz": {"by_the_defects": 6.6, "by_their_bonds_alone": 1.5, "in_the_pure_crystal": 9.2}, "4 THz": {"by_the_defects": 130, "by_their_bonds_alone": 6.9, "in_the_pure_crystal": 8.1}, "6 THz": {"by_the_defects": 190, "by_their_bonds_alone": 99, "in_the_pure_crystal": 25}, "8 THz": {"by_the_defects": 120, "by_their_bonds_alone": 130, "in_the_pure_crystal": 28}, "12 THz": {"by_the_defects": 120, "by_their_bonds_alone": 120, "in_the_pure_crystal": 100}}}, "lowest_resonance": {"frequency_THz": 4.4}, "the_guest's_neighbours": [{"to": "1 C", "distance_Å": 1.86, "stretching_constant_eV_per_Å2": 14.6}, {"to": "3 C", "distance_Å": 2.04, "stretching_constant_eV_per_Å2": 10.9}, {"to": "3 Si", "distance_Å": 2.24, "stretching_constant_eV_per_Å2": 7.6}, {"to": "3 Si", "distance_Å": 2.32, "stretching_constant_eV_per_Å2": 3.8}], "principal_stiffnesses_against_moving_that_atom_alone_eV_per_Å2": {"Fe": [16.4, 22.6, 22.6]}}, "HSE06": {"mean_conductivity_at_300_K_W_per_m_K": {"pure": 517, "1e17 per cm³": 513, "1e18 per cm³": 484, "1e19 per cm³": 367, "1e20 per cm³": 179, "1e21 per cm³": 57.7}, "defects_per_cm3_that_lower_it_by": {"a tenth": 1.8e+18, "half": 3.7e+19}, "with_1e20_defects_per_cm3": {"fall_at_300_K_percent": 65, "added_thermal_resistivity_at_300_K_m_K_per_kW": 3.7, "conductivity_at_300_K_with_part_of_the_scattering_W_per_m_K": {"the change of the bonds alone, as if the guest had no mass": 238}, "other_conductivities_W_per_m_K": {"at 200 K": {"pure": 986, "with_defects": 248}, "at 400 K": {"pure": 344, "with_defects": 144}, "at 600 K": {"pure": 207, "with_defects": 106}, "with boundaries that limit free paths to 20 nm, at 300 K": {"pure": 39.1, "with_defects": 28.2}, "with boundaries that limit free paths to 100 nm, at 300 K": {"pure": 121, "with_defects": 56.6}, "with boundaries that limit free paths to 1000 nm, at 300 K": {"pure": 305, "with_defects": 89.5}}, "below_which_half_of_the_heat_is_carried_by_relaxation_times_at_300_K": {"frequency_THz": {"pure": 5.8}, "free_path_nm": {"pure": 510}}, "mean_scattering_rates_of_phonons_at_300_K_per_ns": {"2 THz": {"by_the_defects": 0.67, "by_their_bonds_alone": 0.24, "in_the_pure_crystal": 1.9}, "3 THz": {"by_the_defects": 6.0, "by_their_bonds_alone": 1.5, "in_the_pure_crystal": 8.5}, "4 THz": {"by_the_defects": 64, "by_their_bonds_alone": 6.8, "in_the_pure_crystal": 7.4}, "6 THz": {"by_the_defects": 210, "by_their_bonds_alone": 94, "in_the_pure_crystal": 22}, "8 THz": {"by_the_defects": 120, "by_their_bonds_alone": 120, "in_the_pure_crystal": 28}, "12 THz": {"by_the_defects": 120, "by_their_bonds_alone": 120, "in_the_pure_crystal": 91}}}, "lowest_resonance": {"frequency_THz": 4.7}, "the_guest's_neighbours": [{"to": "1 C", "distance_Å": 1.84, "stretching_constant_eV_per_Å2": 16.2}, {"to": "3 C", "distance_Å": 2.04, "stretching_constant_eV_per_Å2": 11.5}, {"to": "3 Si", "distance_Å": 2.22, "stretching_constant_eV_per_Å2": 7.4}, {"to": "3 Si", "distance_Å": 2.32, "stretching_constant_eV_per_Å2": 3.5}], "principal_stiffnesses_against_moving_that_atom_alone_eV_per_Å2": {"Fe": [18.3, 23.0, 23.0]}}, "PBEsol": {"mean_conductivity_at_300_K_W_per_m_K": {"pure": 463, "1e17 per cm³": 460, "1e18 per cm³": 442, "1e19 per cm³": 346, "1e20 per cm³": 174, "1e21 per cm³": 61.1}, "defects_per_cm3_that_lower_it_by": {"a tenth": 2.6e+18, "half": 4.6e+19}, "with_1e20_defects_per_cm3": {"fall_at_300_K_percent": 62, "added_thermal_resistivity_at_300_K_m_K_per_kW": 3.6, "conductivity_at_300_K_with_part_of_the_scattering_W_per_m_K": {"the change of the bonds alone, as if the guest had no mass": 256}, "other_conductivities_W_per_m_K": {"at 200 K": {"pure": 892, "with_defects": 255}, "at 400 K": {"pure": 306, "with_defects": 136}, "at 600 K": {"pure": 182, "with_defects": 98.4}, "with boundaries that limit free paths to 20 nm, at 300 K": {"pure": 37.5, "with_defects": 27.0}, "with boundaries that limit free paths to 100 nm, at 300 K": {"pure": 113, "with_defects": 54.1}, "with boundaries that limit free paths to 1000 nm, at 300 K": {"pure": 279, "with_defects": 89.1}}, "below_which_half_of_the_heat_is_carried_by_relaxation_times_at_300_K": {"frequency_THz": {"pure": 5.5}, "free_path_nm": {"pure": 510}}, "mean_scattering_rates_of_phonons_at_300_K_per_ns": {"2 THz": {"by_the_defects": 0.53, "by_their_bonds_alone": 0.13, "in_the_pure_crystal": 2.6}, "3 THz": {"by_the_defects": 4.0, "by_their_bonds_alone": 0.8, "in_the_pure_crystal": 8.7}, "4 THz": {"by_the_defects": 26, "by_their_bonds_alone": 3.1, "in_the_pure_crystal": 7.2}, "6 THz": {"by_the_defects": 250, "by_their_bonds_alone": 32, "in_the_pure_crystal": 25}, "8 THz": {"by_the_defects": 130, "by_their_bonds_alone": 100, "in_the_pure_crystal": 32}, "12 THz": {"by_the_defects": 100, "by_their_bonds_alone": 130, "in_the_pure_crystal": 100}}}, "lowest_resonance": {"frequency_THz": 5.3}, "the_guest's_neighbours": [{"to": "1 C", "distance_Å": 1.84, "stretching_constant_eV_per_Å2": 15.6}, {"to": "3 C", "distance_Å": 2.03, "stretching_constant_eV_per_Å2": 9.7}, {"to": "3 Si", "distance_Å": 2.23, "stretching_constant_eV_per_Å2": 7.2}, {"to": "3 Si", "distance_Å": 2.33, "stretching_constant_eV_per_Å2": 4.1}], "principal_stiffnesses_against_moving_that_atom_alone_eV_per_Å2": {"Fe": [19.5, 21.3, 21.3]}}}, "agreement": "At 300 K, 1e20 of these defects per cm³ lower the mean conductivity by 64% in r²SCAN, 65% in HSE06 and 62% in PBEsol. So the methods agree closely on the added resistivity, whose largest value is 1.05 times the smallest. The lowest resonance is at 4.4 THz in r²SCAN, 4.7 THz in HSE06 and 5.3 THz in PBEsol.", "structure": {"host": {"cell_in_Å": {"r²SCAN": {"a": 4.354}, "HSE06": {"a": 4.344}, "PBEsol": {"a": 4.358}}, "sites_in_r²SCAN": [["Si", "4a", 0.0, 0.0, 0.0], ["C", "4c", 0.25, 0.25, 0.25]], "starting_structure": "a measured one from the Crystallography Open Database"}, "the_guest's_place_in_r²SCAN_as_fractions_of_the_cell": [0.983, 0.016, 0.517], "nearby_atoms_in_r²SCAN_in_Å_from_the_guest_with_x_along_a_and_y_in_the_plane_of_a_and_b": [["Fe", 0.0, 0.0, 0.0], ["C", -1.07, 1.08, 1.07], ["C", 1.23, -1.23, 1.07], ["C", -1.07, -1.23, -1.23], ["C", 1.23, 1.08, -1.23], ["Si", 0.12, -0.12, 2.23], ["Si", -2.23, -0.12, -0.12], ["Si", 0.12, 2.23, -0.12], ["Si", 0.07, -2.31, -0.07], ["Si", 2.32, -0.07, -0.07], ["Si", 0.07, -0.07, -2.32]]}, "notes": {"on all the methods": ["These values are for this defect alone, spread at random, with no clusters or precipitates. The higher concentrations may be far more than the crystal can dissolve.", "Scattering by the defect's spin, or by its hopping between equivalent distortions, is left out.", "Spin–orbit coupling is left out.", "In r²SCAN, the added resistivity at 1e20 per cm³ changes by 6.3% without the finest mesh of wavevectors, by relaxation times.", "In the small supercell, one k-point leaves a force of up to 0.13 eV/Å in r²SCAN on the structure that was relaxed with several. So the defect feels its periodic images strongly there, and the other methods' differences from r²SCAN are less sure.", "The pure crystal's own force constants and scattering rates were calculated once beforehand, in 93 core-hours, which the runs below leave out."], "on PBEsol": ["Force constants that should be equal differ from their mean by up to 1.05 eV/Å², or 4.3% of a host atom's stiffness, so they are rough.", "Left free, it lost some of the symmetry of r²SCAN's structure in the small supercell, but gained only 1 meV by that. The single k-point lacks that symmetry too and is the likely cause, so it was relaxed again with the symmetry held, and that is the structure used."]}, "run_times": ["r²SCAN relaxation in VASP, 2 runs (65 to 217 atoms): 660 to 1,969 s each on 32 vCPUs (AMD EPYC).", "r²SCAN relaxation in VASP (65 atoms): 90 s on 16 vCPUs (AMD EPYC).", "r²SCAN force constants in VASP, 2 runs (65 atoms): 1,668 to 1,910 s each on 16 vCPUs (AMD EPYC).", "the change in the force constants, and the supercell's stability, 7 runs: 1 to 2 s each on 4 vCPUs (AMD EPYC, Intel Xeon).", "r²SCAN force constants in VASP, 5 runs (217 atoms): 2,446 to 4,923 s each on 32 vCPUs (AMD EPYC, Intel Xeon).", "the T-matrix, and the Boltzmann equation in phono3py, 3 runs: 223 to 396 s each on 16 vCPUs (AMD EPYC).", "the scattering's phase shifts, for any resonances, 3 runs: 69 to 89 s each on 16 vCPUs (AMD EPYC, Intel Xeon).", "HSE06 relaxation in VASP (65 atoms): 1,617 s on 16 vCPUs (AMD EPYC).", "HSE06 single point, with the orbitals' phases, in VASP (65 atoms): 1,652 s on 16 vCPUs (AMD EPYC).", "HSE06 force constants in VASP, 4 runs (65 atoms): 4,127 to 8,116 s each on 16 vCPUs (AMD EPYC, Intel Xeon).", "PBEsol relaxation in VASP, 2 runs (65 atoms): 169 to 270 s each on 16 vCPUs (AMD EPYC).", "PBEsol force constants in VASP, 2 runs (65 atoms): 769 to 1,096 s each on 16 vCPUs (AMD EPYC)."]}